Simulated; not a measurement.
{"formula": "ScHf4Zn5", "space_group": "P4/mmm", "property": "relaxed structure and formation energy", "method": {"name": "r²SCAN", "program": "dft", "known_error": "On alloys and other crystals with few anions or none in our tests, it missed measured formation enthalpies by 0.05 eV per atom and volumes by 1.5% on average. Its competing phases and elements may have used any of our builds. Put on one zero, their energies agreed within 0.13 meV per atom in nine of ten, but about one magnetic run in fifty ended in another state."}, "notes": ["A learned potential took the relaxation's first steps, and DFT finished it. No distortion of lower symmetry was looked for, except any that an order of spins or orbitals brings, so the crystal may be unstable against one.", "The values with spin–orbit coupling rest on a further run, with no atom moved. All the others leave it out.", "The hull is built from a list of measured and predicted phases of these elements, in the same method. Most of those were relaxed by a learned potential and then loosely by DFT, which in a few left the potential's cell as it was.", "In our tests the cohesive energies of 22 transition metals missed by 0.4 eV per atom on average, and a compound carries its elements' errors in proportion.", "The states at the Fermi level are averaged over about 0.1 eV.", "A label such as Hf1 counts that element's sites, in the structure's order.", "The formation energy is relative to hcp Sc (ferromagnetic in r²SCAN, unlike the real metal; the moments lower that metal by about 40 meV per Sc atom), hcp Hf and hcp Zn.", "Our list of phases has no other structure of this formula, so none was compared."], "structure": {"cell": {"a": 3.284, "c": 16.478}, "sites": [["Sc", "1a", 0, 0, 0], ["Hf", "2g", 0, 0, 0.2015], ["Hf", "2g", 0, 0, 0.4007], ["Zn", "1d", 0.5, 0.5, 0.5], ["Zn", "2h", 0.5, 0.5, 0.1015], ["Zn", "2h", 0.5, 0.5, 0.3013]], "relaxed_in": "r²SCAN", "before_relaxation": {"source": "a calculated one from the Alexandria database", "space_group": "P4/mmm", "cell": {"a": 3.315, "c": 16.516}, "sites": [["Sc", "1a", 0, 0, 0], ["Hf", "2g", 0, 0, 0.2013], ["Hf", "2g", 0, 0, 0.4006], ["Zn", "1d", 0.5, 0.5, 0.5], ["Zn", "2h", 0.5, 0.5, 0.1011], ["Zn", "2h", 0.5, 0.5, 0.3011]]}}, "values": {"formation_energy_eV_per_atom": -0.265, "energy_above_hull_meV_per_atom": 16, "cohesive_energy_eV_per_atom": 3.95, "band_gap_eV": 0.0, "states_at_fermi_level_per_eV_per_atom": 0.47, "unenhanced_sommerfeld_coefficient_mJ_per_K2_per_mol_of_atoms": 1.11, "density_g_per_cm3": 10.14, "volume_Å3_per_atom": 17.77, "magnetic_order": "none", "formation_energy_with_spin_orbit_eV_per_atom": -0.266, "band_gap_with_spin_orbit_eV": 0.0, "states_at_fermi_level_with_spin_orbit_per_eV_per_atom": 0.47, "dimensions_of_bonding": 3, "is_polar": false, "nearest_neighbours_Å": {"Hf–Zn": 2.84, "Sc–Zn": 2.86}, "neighbours": {"Sc": "8 Zn at 2.86 Å, 4 Sc at 3.28 Å and 2 Hf at 3.32 Å", "Hf1": "8 Zn at 2.85 Å, 5 Hf at 3.28 Å and 1 Sc at 3.32 Å", "Hf2": "8 Zn at 2.84 Å and 6 Hf (1 at 3.27 and 5 at 3.28 Å)", "Zn1": "8 Hf at 2.84 Å and 6 Zn (2 at 3.27 and 4 at 3.28 Å)", "Zn2": "4 Hf at 2.85 Å, 4 Sc at 2.86 Å and 6 Zn (4 at 3.28, 1 at 3.29 and 1 at 3.34 Å)", "Zn3": "8 Hf (4 at 2.84 and 4 at 2.85 Å) and 6 Zn (1 at 3.27, 4 at 3.28 and 1 at 3.29 Å)"}, "lowest_mixture_of_other_formulas": [{"formula": "Hf2Zn", "space_group": "I4/mmm", "share_of_atoms": 0.375, "formation_energy_eV_per_atom": -0.202, "structure_is_from": "the Materials Project"}, {"formula": "Hf6Zn7", "space_group": "R-3m", "share_of_atoms": 0.325, "formation_energy_eV_per_atom": -0.256, "structure_is_from": "OQMD"}, {"formula": "ScZn2", "space_group": "P6/mmm", "share_of_atoms": 0.3, "formation_energy_eV_per_atom": -0.407, "structure_is_by_analogy": true}], "energy_above_that_mixture_meV_per_atom": 16}, "notes_on_the_results": {"notes": ["No lower state came from starting with parallel or opposed spins."]}, "run_times": {"relaxation_and_ground_state": ["The learned potential PET-MAD, first guess at the structure, which DFT may not use (10 atoms): 15 s on 4 vCPUs (AMD EPYC).", "r²SCAN single point, 6 runs (10 atoms): from 12 s (256 k-points, light settings) to 24 s (50 k-points, spin-polarised) on 4 vCPUs (AMD EPYC), summing to 2.0 min.", "r²SCAN single point, 4 runs (20 atoms, 128 k-points, spin-polarised, light settings): 14 to 21 s each on 16 vCPUs (AMD EPYC), summing to 64 s.", "r²SCAN relaxation (10 atoms, 256 k-points, 4 steps): 10 s on 16 vCPUs (AMD EPYC).", "r²SCAN single point with band energies (10 atoms, 288 k-points, bands at 141 k-points): 13 s on 16 vCPUs (AMD EPYC).", "r²SCAN single point with density of states (10 atoms, 98 k-points, 784-point k-mesh for the density of states): 19 s on 4 vCPUs (AMD EPYC).", "r²SCAN+SOC single point with density of states (10 atoms, 98 k-points, 784-point k-mesh for the density of states): 25 s on 16 vCPUs (AMD EPYC).", "Together these used 40 vCPU-minutes."]}}